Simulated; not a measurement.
{"formula": "Cu3(PO4)F3", "space_group": "R3", "property": "a calculation that gave no result", "of": {"calculation": "magnetocrystalline anisotropy", "settings": {"functional": "r2SCAN", "self-consistent": false}}, "method": {"name": "magnetocrystalline anisotropy, for the crystal as relaxed in r²SCAN+U (U = 3 eV on Cu)", "program": "dft"}, "notes": ["The remaining notes are on the crystal's structure and ground state.", "In our tests on ten oxides and oxychlorides of divalent Cu, the gap in r²SCAN with a U missed measured ones by 0.4 eV on average, and was from 1.0 too narrow to 0.4 too wide.", "r²SCAN+U can choose the wrong magnetic order, or give one to a crystal that really has none."], "structure": {"cell": {"a": 11.062, "c": 4.487}, "sites": [["Cu", "9b", 0.0319, 0.1866, 0], ["P", "3a", 0, 0, 0.5499], ["O", "3a", 0, 0, 0.1951], ["O", "9b", 0.0409, 0.8936, 0.6592], ["F", "9b", 0.1319, 0.3834, 0.9506]], "relaxed_in": "r²SCAN+U (U = 3 eV on Cu)", "starting_structure": "a calculated one from the Open Quantum Materials Database"}, "ground_state": {"method": "r²SCAN+U", "program": "dft", "energy_above_hull_meV_per_atom": 140, "magnetic_order": "antiferromagnetic"}, "notes_on_the_results": {"notes": ["The anisotropy is not settled, since the spins' response to spin–orbit coupling could not be solved in second variation. Self-consistent runs, which don't need that response, weren't made."]}, "run_times": {"this_calculation": ["r²SCAN single point with force-theorem magnetic anisotropy, stopped by an error (22 atoms, 28 k-points, spin-polarised): 67 s on 16 vCPUs (Intel Xeon).", "r²SCAN single point (22 atoms, 28 k-points, spin-polarised): 23 s on 4 vCPUs (AMD EPYC).", "pymatgen, Ewald sums of magnetic dipoles: 1 s on 4 vCPUs (AMD EPYC).", "Together these used 19 vCPU-minutes."]}}